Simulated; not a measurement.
{"formula": "MoNi9In2", "space_group": "P4/mmm", "property": "Bader charges", "method": {"name": "r²SCAN, with Bader's analysis of the density", "program": "our DFT code", "known_error": "In our tests on over 100 crystals, our DFT code's and VASP's mean charges of an element differed by 0.01 e in the median, and by about 0.3 e at most, in perchlorates, where our DFT code's match a calculation with all the electrons."}, "notes": ["A Bader charge is not an oxidation state: in a salt it's usually smaller, and in an alloy it also counts how the atoms share the space.", "Our own script averages the atoms' charges, and gives any maximum of the density on a bond between two like atoms of a non-metal or metalloid to those atoms.", "Electrons between the atoms, as in an electride, count as an atom's unless the density has a maximum there."], "values": {"mean_charges_e": {"Mo": 0.79, "Ni": -0.21, "In": 0.53}, "mean_basin_volumes_Å3": {"Mo": 12.8, "Ni": 11.7, "In": 14.1}}, "structure": {"cell": {"a": 3.658, "c": 10.965}, "sites": [["Mo", "1a", 0, 0, 0], ["Ni", "1c", 0.5, 0.5, 0], ["Ni", "2e", 0, 0.5, 0.5], ["Ni", "2h", 0.5, 0.5, 0.3285], ["Ni", "4i", 0, 0.5, 0.1549], ["In", "2g", 0, 0, 0.3318]], "relaxed_in": "r²SCAN", "starting_structure": "a calculated one, made by putting other elements into a structure from the Materials Project or the Crystallography Open Database and relaxing it with the learned potential PET-OMat"}, "ground_state": {"method": "r²SCAN", "program": "our DFT code", "energy_above_hull_meV_per_atom": 33, "magnetic_order": "none"}, "run_times": {"this_property": ["Our DFT code, r²SCAN single point with Bader charges (12 atoms, 588 k-points): 53 s on 4 vCPUs (AMD EPYC)."]}}